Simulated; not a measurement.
{"formula": "La6Bi2Sb3Te", "space_group": "C2/m", "property": "electric field gradients and quadrupole couplings", "method": {"name": "r²SCAN+rVV10", "program": "dft", "known_error": "In our tests on 74 crystals, 83 quadrupole couplings of various elements lay typically 10% from the measured ones, and within 25% four times in five, though small ones can be far off."}, "notes": ["The gradients are for atoms at rest. Vzz is the tensor's principal value of largest size. A coupling is the size of eQVzz/h, for the isotope's tabulated quadrupole moment Q (Stone, IAEA, INDC(NDS)-0833, 2021, and for Bi arXiv:2503.19488). A site's number counts its element's sites in the structure's order. The gradients are calculated with harder PAW data than usual, which can change the gradients at elements other than Bi by about a tenth.", "Spin–orbit coupling is left out, which can move the gradients at and beside Bi, Sb and Te. In our tests it moved some heavy elements' by next to nothing, and Bi's in Bi₂Se₃ by over half."], "caution": "Some of these results are doubtful; see the notes after them.", "structure": {"cell": {"a": 20.189, "b": 4.634, "c": 9.263, "beta": 103.32}, "sites": [["La", "4i", 0.1659, 0, 0.0857], ["La", "4i", 0.1687, 0, 0.5813], ["La", "4i", 0.4989, 0, 0.7556], ["Bi", "4i", 0.3342, 0, 0.1683], ["Sb", "2a", 0, 0, 0], ["Sb", "4i", 0.3342, 0, 0.6662], ["Te", "2c", 0, 0, 0.5]], "relaxed_in": "r²SCAN+rVV10", "starting_structure": "a calculated one from the Alexandria database"}, "values": {"sites": {"La1": {"Vzz_1e21_V_per_m2": 0.16, "asymmetry": 0.04, "isotope": "139La", "quadrupole_coupling_size_MHz": 0.797, "highest_NQR_line_MHz": 0.171}, "La2": {"Vzz_1e21_V_per_m2": 3.21, "asymmetry": 0.01, "isotope": "139La", "quadrupole_coupling_size_MHz": 16.0, "highest_NQR_line_MHz": 3.42}, "La3": {"Vzz_1e21_V_per_m2": -3.56, "asymmetry": 0.09, "isotope": "139La", "quadrupole_coupling_size_MHz": 17.7, "highest_NQR_line_MHz": 3.8}, "Bi": {"Vzz_1e21_V_per_m2": 1.69, "asymmetry": 0.23, "Vzz_axis": "at 33° to its shortest bond (to La)", "isotope": "209Bi", "quadrupole_coupling_size_MHz": 17.2, "highest_NQR_line_MHz": 2.86}, "Sb1": {"Vzz_1e21_V_per_m2": -1.0, "asymmetry": 0.44, "isotope": "121Sb", "quadrupole_coupling_size_MHz": 13.2, "highest_NQR_line_MHz": 3.81}, "Sb2": {"Vzz_1e21_V_per_m2": -0.73, "asymmetry": 0.24, "isotope": "121Sb", "quadrupole_coupling_size_MHz": 9.61, "highest_NQR_line_MHz": 2.85}, "Te": {"Vzz_1e21_V_per_m2": -1.49, "asymmetry": 0.9}}}, "ground_state": {"method": "r²SCAN+rVV10", "program": "dft", "energy_above_hull_meV_per_atom": 2, "magnetic_order": "none"}, "notes_on_the_results": {"notes": ["At Bi, a coarser mesh of k-points changes the gradient by 9%.", "By Löwdin's projections, Bi's p orbital along the axis of Vzz holds 1.29 electrons, and the two across it 1.29 each on average. These counts move charge from anions to cations, so they compare only between sites with like neighbours, and to about 0.03 electron. In our tests an imbalance of under 0.2 electron followed the gradient poorly.", "At La1, La2, La3, Sb1, Sb2 and Te, a coarser mesh of k-points may change the gradient by up to a quarter, or by 0.04 × 10²¹ V/m² where it is small.", "Where the asymmetry is near 1, Vzz's sign and axis say little."]}, "run_times": {"this_property": ["r²SCAN+rVV10 single point with electric field gradients, 2 runs (12 atoms, 800 eV cutoff): 84 s (240 k-points) and 2.7 min (525 k-points) on 16 vCPUs (Intel Xeon).", "r²SCAN+rVV10 single point (12 atoms, 240 k-points): 18 s on 16 vCPUs (AMD EPYC).", "Together these used 70 vCPU-minutes."]}}